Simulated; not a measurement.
{"formula": "La2Ni4GeP3", "space_group": "P4mm", "property": "Bader charges", "method": {"name": "r²SCAN, with Bader's analysis of the density", "program": "our DFT code", "known_error": "In our tests on over 100 crystals, our DFT code's and VASP's mean charges of an element differed by 0.01 e in the median, and by about 0.3 e at most, in perchlorates, where our DFT code's match a calculation with all the electrons."}, "notes": ["Sites are numbered by element in the order of the structure's list, and are given only where an element's atoms differ by 0.05 e or more.", "A Bader charge is not an oxidation state: in a salt it's usually smaller, and in an alloy it also counts how the atoms share the space.", "Our own script averages the atoms' charges, and gives any maximum of the density on a bond between two like atoms of a non-metal or metalloid to those atoms.", "Electrons between the atoms, as in an electride, count as an atom's unless the density has a maximum there."], "structure": {"cell": {"a": 4.034, "c": 9.778}, "sites": [["La", "1a", 0, 0, 0], ["La", "1b", 0.5, 0.5, 0.4888], ["Ni", "2c", 0.5, 0, 0.2436], ["Ni", "2c", 0.5, 0, 0.7542], ["Ge", "1a", 0, 0, 0.6273], ["P", "1a", 0, 0, 0.3595], ["P", "1b", 0.5, 0.5, 0.1332], ["P", "1b", 0.5, 0.5, 0.8579]], "relaxed_in": "r²SCAN", "starting_structure": "a calculated one from the Materials Project"}, "values": {"mean_charges_e": {"La": 1.54, "Ni": -0.07, "Ge": -0.34, "P": -0.82}, "charges_of_unlike_sites_e": {"Ni1": 0.01, "Ni2": -0.14, "P1": -0.91, "P2": -0.82, "P3": -0.75}, "mean_basin_volumes_Å3": {"La": 19.8, "Ni": 12.3, "Ge": 17.4, "P": 17.7}}, "ground_state": {"method": "r²SCAN", "program": "our DFT code", "energy_above_hull_meV_per_atom": 34, "magnetic_order": "none"}, "run_times": {"this_property": ["Our DFT code, r²SCAN single point with Bader charges (10 atoms, 576 k-points): 55 s on 4 vCPUs (AMD EPYC)."]}}